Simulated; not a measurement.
{"formula": "CaMgGe", "space_group": "P-62m", "property": "piezoelectric response", "method": {"name": "r²SCAN, from the Berry phases and stresses of strained cells, the Born charges and the vibrations at Γ, at 0 K", "program": "dft", "known_error": "In our tests of r²SCAN on three crystals like wurtzite, d₃₃ was 2 to 20% from the measured one, and a soft crystal's coefficients, or those whose electrons' and atoms' parts largely cancel, can be much further off."}, "notes": ["The coefficients are the independent ones of one domain, in Voigt's notation, with x along a and y in the plane of a and b. e is for a held strain, and d for a free crystal. Both change sign in the inverted crystal."], "caution": "Some of these results are doubtful; see the notes after them.", "values": {"largest_longitudinal_e_C_per_m2": null, "largest_longitudinal_d_pC_per_N": null, "largest_shear_d_pC_per_N": null, "size_of_hydrostatic_d_pC_per_N": null, "largest_longitudinal_g_mV_m_per_N": null, "largest_thickness_coupling_k2_percent": null, "largest_shear_thickness_coupling_k2_percent": null, "largest_clamped_film_e31f_C_per_m2": null, "largest_harvesting_figure_GPa": null, "e_C_per_m2": null, "d_pC_per_N": null}, "structure": {"cell": {"a": 7.312, "c": 4.473}, "sites": [["Ca", "3f", 0.4225, 0, 0], ["Mg", "3g", 0.7481, 0, 0.5], ["Ge", "1a", 0, 0, 0], ["Ge", "2d", "1/3", "2/3", 0.5]], "relaxed_in": "r²SCAN", "starting_structure": "a calculated one from the Open Quantum Materials Database"}, "ground_state": {"method": "r²SCAN", "program": "dft", "energy_above_hull_meV_per_atom": 13, "magnetic_order": "none"}, "notes_on_the_results": {"notes": ["Those differ slightly, which adds to the error of any difference between the runs, and can by itself fail a check.", "The numbers that follow are only as calculated, and are too unsure to count as results. In r²SCAN the gap is only 0.09 eV, under our limit of 0.1 eV, below which the response to a field may not be converged.", "Piezoelectric stress coefficient, with x along a and y in the plane of a and b: e₁₁ = −0.12 C/m². Strain coefficient, for a free crystal, as calculated but too unsure to count: d₁₁ = −1.4 pC/N.", "Elastic constants, with the atoms free and no field: C₁₁ = 110, C₁₂ = 20.3, C₁₃ = 23.8, C₃₃ = 107 and C₄₄ = 48.1 GPa.", "The longitudinal e is largest in size along a, at −0.12 C/m². Of that, −0.02 comes from the electrons with the atoms held, and −0.10 from the atoms' shifts, to which the vibration at 178 cm⁻¹ (61% Ca, 27% Ge and 12% Mg, by kinetic energy) gives −0.15.", "A plate's most nearly longitudinal thickness vibration has a coupling k² of up to 0.1%, with the plate's normal along a. Along it, the static permittivity with the cell held is 27.4, and the stiffness against stretching is 110 GPa. A shear thickness vibration's k² is up to 0.1%, with the normal along the lattice's [1 −1 0]. Its motion is along (x, y, z) = (0.50, 0.87, 0.00), with an e of 0.12 C/m² in size and a stiffness at zero field of 44.7 GPa. The static permittivity along that normal is 27.4.", "In a film that its substrate holds in the plane, the transverse coefficient e₃₁,f, which is the charge on its faces for a stretch in the plane, is up to 0.15 C/m² in size, with the film's normal along a. With that normal, e₃₁,f is +0.15 C/m² for a stretch along (x, y, z) = (0.00, 1.00, 0.00), against +0.03 for one across that. Of the +0.15, +0.03 comes from the electrons with the atoms held, and +0.12 from the atoms' shifts, to which the vibration at 178 cm⁻¹ (61% Ca, 27% Ge and 12% Mg, by kinetic energy) gives +0.18. The harvesting figure e₃₁,f²/ε is up to 0.09 GPa, with the normal along a, where the film's relative permittivity is 27.4.", "In size, the largest longitudinal d is 1.4 pC/N, along a. The largest voltage coefficient g of a plate with electrodes on its faces, which is d over the free crystal's permittivity, both along its normal, is 5.7 mV m/N, along a. The largest shear coefficient of any cut is 2.8 pC/N in size, with the field along the lattice's [1 −1 0], and the shear in a plane that contains the field. The crystal isn't polar, so an equal pressure on all sides gives no polarisation.", "The remaining notes are on the crystal's structure and ground state.", "The crystal lies 13 meV per atom above another structure of this formula, one from the Materials Project in space group Pnma.", "In r²SCAN, a gap as narrow as this crystal's is often half the real one, or less."]}, "run_times": {"this_property": ["r²SCAN DFPT Γ-point phonons, permittivity and Born charges with their ground state (9 atoms, 225 k-points, 324-point k-mesh for the density and further k-points of its own for the field's response): 76 s on 16 vCPUs (AMD EPYC).", "r²SCAN single point with Berry-phase polarisation, 2 runs (9 atoms, 490 k-points): 37 to 39 s each on 4 vCPUs (AMD EPYC).", "r²SCAN single point with Berry-phase polarisation, 2 runs (9 atoms, 490 k-points): 29 to 36 s each on 16 vCPUs (AMD EPYC).", "r²SCAN single point with Berry-phase polarisation (9 atoms, 490 k-points): 14 s on 4 vCPUs (AMD EPYC).", "Together these used 44 vCPU-minutes."]}}